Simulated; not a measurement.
{"formula": "Mn2CoRh", "space_group": "Imm2", "property": "magnetic ground state among collinear orders", "method": {"name": "r²SCAN", "program": "dft", "known_error": "On metals of V to Ni other than oxides and halides in our tests, it told rightly whether a magnet has a net moment or is an antiferromagnet in 82 of 96, made strong magnets' net moments 14% too large on average, and gave moments to 13 of 22 that have no magnetic order. Its competing phases and elements may have used any of our builds. Put on one zero, their energies agreed within 0.13 meV per atom in nine of ten, but about one magnetic run in fifty ended in another state."}, "notes": ["The moments are spins alone, and a site's is that within a sphere whose radius is about 0.4 of its atom's shortest bond.", "A label such as Mn1 counts that element's sites, in the structure's order.", "r²SCAN puts the magnetic metals Cr, Fe and Co too low in energy beside many of their compounds, so one that has been made can seem unstable, most of all where that element is among its competing phases.", "Plain r²SCAN's moments in the antiferromagnetic metals that we tested were about right where the measured ones are large, but 1 to 2 μB too high where those are about 2 μB or less. Plain r²SCAN also gives moments, small or large, to many metals that have no magnetic order.", "r²SCAN's large moments on Mn made several metals' volumes over 5% too large in our tests."], "caution": "Some of these results are doubtful; see the notes after them.", "structure": {"cell": {"a": 3.095, "b": 4.103, "c": 8.315}, "sites": [["Mn", "2a", 0, 0, 0], ["Mn", "2b", 0, 0.5, 0.2421], ["Co", "2a", 0, 0, 0.5032], ["Rh", "2b", 0, 0.5, 0.7585]], "relaxed_in": "r²SCAN", "starting_structure": "a calculated one from the Alexandria database"}, "values": {"magnetic_order": "antiferromagnetic", "kind_of_order_is_decided_in_this_method": true, "net_moment_μB_per_formula_unit": 0.0, "site_moments_μB": {"Mn1": [3.66, -3.66], "Mn2": [3.6, -3.6], "Co": [1.84, -1.84], "Rh": [0.31, -0.31]}, "list_of_orders_from_another_structure_or_filling": [{"order": "spins opposed in none of the Co–Mn1 pairs at 2.61 Å and all of the Mn1–Mn2 pairs at 2.74 Å", "energy_meV_per_magnetic_atom": -151}, {"order": "the ground state's order (spins opposed in none of the Co–Mn1 pairs at 2.61 Å and half of the Mn1–Mn2 pairs at 2.74 Å)", "energy_meV_per_magnetic_atom": -141}, {"order": "spins opposed in all of the Co–Mn1 pairs at 2.61 Å and all of the Mn1–Mn2 pairs at 2.74 Å", "energy_meV_per_magnetic_atom": -99}, {"order": "parallel spins", "energy_meV_per_magnetic_atom": 0}, {"order": "Co opposed to Mn (spins opposed in all of the Co–Mn1 pairs at 2.61 Å and none of the Mn1–Mn2 pairs at 2.74 Å)", "energy_meV_per_magnetic_atom": 88}]}, "ground_state": {"method": "r²SCAN", "program": "dft", "energy_above_hull_meV_per_atom": 78}, "notes_on_the_results": {"notes": ["By their coarse meshes of k-points, the list's energies can be several meV off.", "The crystal's relaxation began in space group I-4m2 with 4 atoms in the primitive cell, and didn't keep that symmetry.", "Spins are parallel out to 2.57 Å, and opposed in all of the Mn1–Mn2 pairs at 2.64 Å and in none at 2.87 Å. The spins form (001) layers 2.0 to 2.2 Å apart, two up and two down.", "This is the lowest state found from 18 collinear starts. The list's distances and energies, per Mn or Co atom, are from rougher runs with fewer k-points, on the structure to which parallel spins first relaxed. With the two compared states relaxed and with the full k-points, this state lies 57 meV per Mn or Co atom below parallel spins. The order that is lowest in the list was relaxed too, and ended clearly higher. The list leaves out further states, from −64 up.", "Parallel spins gain 166 meV per Mn or Co atom by a distortion that changes the crystal's symmetry, to which an opposed order led, and the comparison allows for that.", "The list is from before parallel spins gained 166 meV per Mn or Co atom, so its differences hold much of that gain, and aren't couplings of the spins."]}}